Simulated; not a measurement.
{"formula": "C8H15NO6", "space_group": "P2_1", "property": "band gap", "method": {"name": "HSE06, without phonons or spin–orbit coupling, but for the values that name the coupling", "program": "dft", "known_error": "In our tests on crystals of molecules or rare-gas atoms, HSE06's gap was 2 to 4.6 eV narrower than our G₀W₀'s and 3.8 narrower than one measured band gap, though 0.3 above one edge of absorption."}, "notes": ["HSE06's band edges were sought on its k-mesh, at points where the ground state's bands lie at or near their edges, and where its own levels pointed to a narrower gap. So a place that symmetry doesn't fix is usually taken from those bands, and is only rough.", "Coordinates of k are in the reciprocal axes of the conventional cell."], "values": {"band_gap_eV": 6.37, "gap_type": "indirect", "valence_top_at": "near k = (0.22, 0, −0.19)", "conduction_bottom_at": "zone-boundary point k = (0.5, 0, −0.5)", "least_direct_gap_eV": 6.4, "least_direct_gap_at": "zone-boundary point k = (0.5, 0, −0.5)", "band_gap_with_spin_orbit_eV": 6.37}, "structure": {"cell": {"a": 4.479, "b": 15.596, "c": 6.83, "beta": 100.82}, "sites": [["C", "2a", -0.0181, 0, 0.0261], ["C", "2a", 0.0129, 0.1318, 0.3226], ["C", "2a", 0.0704, 0.2755, 0.4724], ["C", "2a", 0.0827, 0.9735, 0.2433], ["C", "2a", 0.1335, 0.6413, 0.8979], ["C", "2a", 0.1446, 0.4278, 0.1122], ["C", "2a", 0.2144, 0.0524, 0.3625], ["C", "2a", 0.4986, 0.7206, 0.1124], ["H", "2a", 0.0176, 0.8745, 0.907], ["H", "2a", 0.0262, 0.4834, 0.3479], ["H", "2a", 0.0361, 0.1646, 0.0168], ["H", "2a", 0.1187, 0.4504, 0.7021], ["H", "2a", 0.1692, 0.6263, 0.5914], ["H", "2a", 0.1771, 0.0284, 0.9723], ["H", "2a", 0.2342, 0.3277, 0.5122], ["H", "2a", 0.2674, 0.8656, 0.3543], ["H", "2a", 0.32, 0.7419, 0.1902], ["H", "2a", 0.3593, 0.4055, 0.0758], ["H", "2a", 0.3435, 0.2733, 0.8934], ["H", "2a", 0.4033, 0.2144, 0.371], ["H", "2a", 0.4305, 0.0652, 0.3145], ["H", "2a", 0.4659, 0.0071, 0.6119], ["H", "2a", 0.3837, 0.1658, 0.8083], ["O", "2a", 0.1942, 0.7806, 0.4984], ["O", "2a", 0.2083, 0.4556, 0.3147], ["O", "2a", 0.2521, 0.5626, 0.9803], ["O", "2a", 0.2677, 0.0368, 0.5713], ["O", "2a", 0.3097, 0.9095, 0.2598], ["O", "2a", 0.3716, 0.6989, 0.9103], ["N", "2a", 0.1848, 0.2085, 0.391]], "relaxed_in": "r²SCAN+rVV10", "starting_structure": "a measured one from the Crystallography Open Database"}, "ground_state": {"method": "r²SCAN+rVV10", "program": "dft", "energy_above_hull_meV_per_atom": 206, "band_gap_eV": 5.04, "magnetic_order": "none"}, "notes_on_the_results": {"notes": ["Spin–orbit coupling doesn't change the gap in r²SCAN on this structure, and so is taken not to change HSE06's."]}, "run_times": {"this_property": ["HSE06 single point with band energies (60 atoms, 12 k-points, bands at 7 k-points): 22 s on 16 vCPUs (AMD EPYC).", "r²SCAN single point, 2 runs (60 atoms): 13 s (20 k-points) and 40 s (100 k-points) on 16 vCPUs (Intel Xeon).", "r²SCAN single point with band energies, 3 runs (60 atoms, 20 k-points): from 15 s (bands at 15 k-points) to 49 s (bands at 37 k-points) on 16 vCPUs (Intel Xeon), summing to 1.9 min.", "r²SCAN+SOC single point with band energies (60 atoms, 20 k-points, with a search for the band edges over many further k-points): 69 s on 16 vCPUs (AMD EPYC).", "Together these used 68 vCPU-minutes.", "Of these, the runs added for a study of the band edges with spin–orbit coupling (methods run: r²SCAN, r²SCAN+SOC) used 62 vCPU-minutes.", "A calculation may also rest on runs that weren't added for it."]}}